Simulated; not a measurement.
{"formula": "Ba2ScSnO6", "space_group": "Fm-3m", "property": "electric field gradients and quadrupole couplings", "method": {"name": "r²SCAN", "program": "dft", "known_error": "In our tests on 74 crystals, none a known magnet or with a U, 83 quadrupole couplings lay typically 10% from the measured ones, but small ones can be far off, and in four salts with nearly degenerate d orbitals Fe's Mössbauer splittings were mostly 1.6 to 3 times too large."}, "notes": ["The gradients are for atoms at rest. Vzz is the tensor's principal value of largest size. A coupling is the size of eQVzz/h, for the isotope's tabulated quadrupole moment Q (Stone, IAEA, INDC(NDS)-0833, 2021).", "Spin–orbit coupling is left out, which can move the gradients at and beside Sn. In our tests it moved some heavy elements' by next to nothing, and Bi's in Bi₂Se₃ by over half.", "The gradients are those of the magnetic state, whose order, uneven filling of the orbitals or slight distortion can give a site a gradient or an asymmetry that the structure's symmetry forbids. Where it makes a site's atoms differ, the largest is given. An NQR line leaves out the hyperfine field of that order, which would split it.", "The remaining notes are on the crystal's structure and ground state.", "r²SCAN can give a metal moments that are too large, or that the real one lacks, and can choose the wrong order."], "caution": "The crystal's structure or ground state is in some doubt; see the notes after the results.", "values": {"sites": {"Ba": {"Vzz_1e21_V_per_m2": 0.0}, "Sc": {"Vzz_1e21_V_per_m2": 0.0}, "Sn": {"Vzz_1e21_V_per_m2": 0.0}, "O": {"Vzz_1e21_V_per_m2": 2.95, "asymmetry": 0.0, "Vzz_axis": "along ⟨100⟩ (along its bonds to Sc and Sn)", "isotope": "17O", "quadrupole_coupling_size_MHz": 1.82, "highest_NQR_line_MHz": 0.547}}}, "structure": {"cell": {"a": 8.316}, "sites": [["Ba", "8c", 0.25, 0.25, 0.25], ["Sc", "4a", 0, 0, 0], ["Sn", "4b", 0.5, 0.5, 0.5], ["O", "24e", 0.2522, 0, 0]], "relaxed_in": "r²SCAN", "starting_structure": "a calculated one from the Alexandria database"}, "ground_state": {"method": "r²SCAN", "program": "dft", "energy_above_hull_meV_per_atom": 24, "magnetic_order": "ferromagnetic"}, "notes_on_the_results": {"notes": ["Among the atoms of O, Vzz lies along 3 different directions.", "By Löwdin's projections, O's p orbital along the axis of Vzz holds 1.61 electrons, and the two across it 1.68 each on average. These counts move charge from anions to cations, so they compare only between sites with like neighbours, and to about 0.03 electron. In our tests an imbalance of under 0.2 electron followed the gradient poorly.", "The remaining notes are on the crystal's structure and ground state.", "The crystal's carriers and moments are those of holes in its anions' p bands. A functional without exact exchange spreads such holes too far, and so can a hybrid on the same symmetric structure. A real crystal would probably trap them, on single anions or in bonds between two, and not be a magnetic metal."]}, "run_times": {"this_property": ["r²SCAN single point with electric field gradients, 2 runs (10 atoms, spin-polarised): 10 s (11×11×11 k-mesh) and 27 s (14×14×14 k-mesh) on 16 vCPUs (AMD EPYC).", "r²SCAN single point (10 atoms, 9×9×9 k-mesh, spin-polarised): 23 s on 4 vCPUs (AMD EPYC).", "Together these used 11 vCPU-minutes."]}}